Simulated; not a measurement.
{"material": "amorphous Al₆₆Si₃₄ oxide", "family": "silicate, aluminate and oxynitride glasses", "design": {"Al": 66, "Mg": 0, "Sr": 0, "La": 0, "Y": 0, "Sc": 0, "Ta": 0, "Ti": 0, "nitrogen": 0}, "nominal_atomic_percent": {"Al": 24.72, "Si": 12.73, "O": 62.55}, "method": "A learned potential (a NEP fitted to r²SCAN) cooled 16 melts of about 400 atoms from 3540 K at 7 K/ps in LAMMPS. Anions were kept from pairing in the melts, and any percentage of N in the name is of the anions. The densities and neighbours are the potential's, at 300 K, over the 16 that stayed amorphous. The mean coordination counts the anions around a cation, which lie within 2.4 Å of Al and 2.1 Å of Si. The neighbours are counted in the same way. The rest are means over small cells, which the potential quenched faster. r²SCAN in the DFT code relaxed the atoms without spin, in a cell whose volume the potential had set, and HSE06 was run on the result. A gap lies between a cell's highest filled and lowest empty levels at Γ, so tail and defect states count. The formation energy is from the elements' crystals and O₂ and N₂ molecules, with no correction. The quench is many orders of magnitude faster than any real melt's, and the glass has no hydrogen or pores, so a deposited film may be denser or lighter. This composition may crystallise or unmix when it is really melted.", "check_against_measurements": {"summary": "This method's density was compared with 56 measurements on bulk silicate, aluminate and oxynitride glasses, of which 23 were new after the potential's last refit. It was 4% low on average and 11% low at worst, in the only glass with Ta, and a change between two glasses was off by 3.7% (root mean square). Only one glass had Ti, and every one with nitrogen also had Mg, Sr, Sc, Y or La. The number density is the same quantity over the known mean mass, so it has the same errors. No deposited film was compared, and nor was any gap, formation energy or coordination number.", "properties": {"density": {"bar": "met", "least_change_taken_as_resolved": "8%"}, "number density": {"bar": "met", "least_change_taken_as_resolved": "8%"}}}, "density_g_per_cm3": {"mean": 2.665, "standard_error": 0.01}, "atoms_per_nm3": {"mean": 79.235, "standard_error": 0.299}, "mean_coordination": {"mean": 4.26, "standard_error": 0.013}, "formation_energy_ev_per_atom": {"mean": -3.041, "standard_error": 0.005}, "r2scan_gap_ev": {"mean": 4.44, "standard_error": 0.194}, "hse06_gap_ev": {"mean": 5.548, "standard_error": 0.191}, "each_glass_density_g_per_cm3": [2.665, 2.719, 2.678, 2.677, 2.697, 2.672, 2.677, 2.716, 2.673, 2.649, 2.574, 2.638, 2.623, 2.72, 2.646, 2.612], "neighbours": {"Al": {"O": {"number": 4.392, "distance_angstrom": 1.821}}, "Si": {"O": {"number": 4.005, "distance_angstrom": 1.632}}}, "small_cells": {"asked": 6, "relaxed": 6, "with_hse06": 6, "whose_relaxation_ended_early": 0, "with_crystalline_order": 0}, "run_times": ["a learned potential's quench at 7 K/ps in LAMMPS, 4 melts to a run, 4 runs (398 to 403 atoms): 3,167 to 3,289 s each on 4 vCPUs (Intel Xeon).", "a learned potential's quench of 6 small cells in LAMMPS (80 atoms): 170 s on 4 vCPUs (Intel Xeon).", "r²SCAN relaxation, 6 runs (80 to 83 atoms): 14 to 35 s each on 16 vCPUs (AMD EPYC).", "r²SCAN single point, 6 runs (80 to 83 atoms): 6 to 9 s each on 16 vCPUs (AMD EPYC, Intel Xeon).", "HSE06 single point, 6 runs (80 to 83 atoms): 12 to 26 s each on 16 vCPUs (AMD EPYC)."]}